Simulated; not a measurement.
{"formula": "KCaInSe3", "space_group": "Cmcm", "property": "electric field gradients and quadrupole couplings", "method": {"name": "r²SCAN+rVV10", "program": "dft", "known_error": "In our tests on 74 crystals, 83 quadrupole couplings of various elements lay typically 10% from the measured ones, and within 25% four times in five, though small ones can be far off."}, "notes": ["The gradients are for atoms at rest. Vzz is the tensor's principal value of largest size. A coupling is the size of eQVzz/h, for the isotope's tabulated quadrupole moment Q (Stone, IAEA, INDC(NDS)-0833, 2021). A site's number counts its element's sites in the structure's order.", "Spin–orbit coupling is left out, which can move the gradients at and beside In. In our tests it moved some heavy elements' by next to nothing, and Bi's in Bi₂Se₃ by over half.", "The remaining notes are on the crystal's structure and ground state.", "The gap in r²SCAN+rVV10 is typically 20 to 30% too narrow, by our tests."], "caution": "Some of these results are doubtful; see the notes after them.", "structure": {"cell": {"a": 4.235, "b": 14.697, "c": 11.434}, "sites": [["K", "4c", 0, 0.252, 0.25], ["Ca", "4a", 0, 0, 0], ["In", "4c", 0, 0.5393, 0.25], ["Se", "4c", 0, 0.9282, 0.25], ["Se", "8f", 0, 0.3678, 0.564]], "relaxed_in": "r²SCAN+rVV10", "starting_structure": "a calculated one from the Alexandria database"}, "values": {"sites": {"K": {"Vzz_1e21_V_per_m2": 0.48, "asymmetry": 0.13, "isotope": "39K", "quadrupole_coupling_size_MHz": 0.706, "highest_NQR_line_MHz": 0.354}, "Ca": {"Vzz_1e21_V_per_m2": 2.16, "asymmetry": 0.02, "isotope": "43Ca", "quadrupole_coupling_size_MHz": 2.13, "highest_NQR_line_MHz": 0.456}, "In": {"Vzz_1e21_V_per_m2": -12.3, "asymmetry": 0.42, "Vzz_axis": "along c", "isotope": "115In", "quadrupole_coupling_size_MHz": 230, "highest_NQR_line_MHz": 37.8}, "Se1": {"Vzz_1e21_V_per_m2": -18.2, "asymmetry": 0.88}, "Se2": {"Vzz_1e21_V_per_m2": 27.9, "asymmetry": 0.04}}}, "ground_state": {"method": "r²SCAN+rVV10", "program": "dft", "energy_above_hull_meV_per_atom": 62, "magnetic_order": "none"}, "notes_on_the_results": {"notes": ["By Löwdin's projections, In's p orbital along the axis of Vzz holds 0.62 electrons, and the two across it 0.56 each on average. These counts move charge from anions to cations, so they compare only between sites with like neighbours, and to about 0.03 electron. In our tests an imbalance of under 0.2 electron followed the gradient poorly.", "Where the asymmetry is near 1, Vzz's sign and axis say little."]}, "run_times": {"this_property": ["r²SCAN+rVV10 single point with electric field gradients (12 atoms, 120 k-points): 36 s on 4 vCPUs (Intel Xeon).", "r²SCAN+rVV10 single point (12 atoms, 120 k-points): 30 s on 4 vCPUs (Intel Xeon).", "Together these used 4.4 vCPU-minutes."]}}